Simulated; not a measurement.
{"property": "core-level binding energies and their shifts (XPS)", "surface": "fluorinated wurtzite ZnO(10-10), with 11.9 F per nm²", "species": "HfCl4 (hafnium tetrachloride), adsorbed whole. Its Hf is bonded to 1 F and 1 O of the surface; 1 of its Cl is bonded to 2 Zn of the surface; 1 of its Cl is bonded to 1 Zn of the surface. Within the slab 2 Zn–F bonds opened and 3 Zn–F and 1 Zn–O bonds formed.", "structure_from": "r²SCAN+rVV10 in our DFT code relaxed it, after a search with a learned potential. It's the lowest structure found in which the adsorbate stays whole, but the search also met a lower product of a reaction. In that functional it lies at -2.50 eV from the clean slab and the free adsorbate.", "series": ["Core levels after adsorption of compounds of Hf on fluorinated wurtzite ZnO(10-10), with 11.9 F per nm², changing the ligands", "Core levels after adsorption of the compounds MCl4 on fluorinated wurtzite ZnO(10-10), with 11.9 F per nm², changing the central atom M", "Core levels after adsorption of HfCl4 on fluorinated crystalline oxides, changing the oxide", "Core levels after adsorption of HfCl4 on wurtzite ZnO(10-10), changing how the surface is ended"], "slab": "The slab was cut from the bulk crystal, with 4 bilayers, of which the lowest 2 are held. Some of the top layer's O were each exchanged for two F, at places that were sought with the learned potential PET-MAD and ranked in r²SCAN+rVV10. That layer is an oxyfluoride, with about a quarter of the F below the surface. Its back has the same ending, which is held too. Here its cell has 32 F, 64 Zn, 48 O, Hf and 4 Cl in all, on 1.34 nm², which makes 0.75 of the added species per nm². The clean face is metastable, as a rearranged form of a slab of 144 atoms lies about 1.6 eV lower in r²SCAN+rVV10.", "definition": "A binding energy is the energy that takes one electron out of that atom's core shell, with the other electrons relaxed and the nuclei held, as in the main line of an X-ray photoelectron spectrum (XPS). It counts from the clean face's vacuum level, with the substrate's own lines held where they are on the clean face, as spectra are aligned in practice. A measured spectrum counts from the sample's Fermi level, and so lies several eV lower, so it's the distances between the lines here, the substrate's included, that compare with one. A shift is this line less the other, so that a positive one is a higher binding energy. Its initial-state part is the change in the depth of the shell's Kohn–Sham level without a hole, and its final-state part is the rest, which is negative where the hole is better screened. Satellites, multiplets and vibrations are left out.", "method": "Plane-wave PAW DFT in VASP 6.6.1, in r²SCAN, HSE06 and PBEsol, all on that one structure, with a cutoff of 450 eV, real-space projectors, Gaussian smearing of 0.05 eV, the Γ point, and the Coulomb kernel cut off across the vacuum. The PAW files are F, Zn, O, Hf_sv_GW and Cl_GW. Each energy is the difference of two self-consistent total energies, with and without the hole (ΔSCF). The hole is spherical and has no spin, and the rest of the core is frozen. The runs have no spin. The electron leaves the slab. Our own classical correction turns the thin slab, with a hole in every cell, into a thick solid with one hole. It treats the hole as a charge in a layered dielectric (after Komsa and Pasquarello, Phys. Rev. Lett. 110, 095505, 2013), whose permittivity is the slab's own answer to a field in r²SCAN. With a hole the bands' fillings are held, with few or no empty bands, so VASP's warnings of too few bands and of their order are expected. The energy is minimised until a step gains under 3 meV, or for at most 16 steps (twice, if those still gain over 30), in PBEsol from the ground state's orbitals, and then in each other functional from the last one's. That aims at the state which grows out of the ground state, though where the hole pulls an empty level down, electrons can drift into it. Charges are Bader's, from critic2, and count the hole's own. They're only a rough guide to a shift, since a hole makes its atom's basin swell, and the border between two atoms of one element moves easily. So a species' gain of Bader electrons overstates what the hole draws from the slab, most of all where its atom is bonded to the surface. A bond here is a distance within about 0.4 Å of the sum of two covalent radii.", "scale": "The calculation gives only differences, so each functional is made to match one measured line of each element, which no shift depends on: Hf 4f7/2 at 14.2 eV from the Fermi level in hafnium (as given by the X-Ray Data Booklet), with HSE06 made to match r²SCAN on HfCl4 gas instead; Cl 2p3/2 at 207.39 eV in HCl gas (as given by Beach, 1985); O 1s at 539.9 eV in H2O gas (as given by Ozaki et al., 2016); Zn 2p3/2 at 1021.8 eV from the Fermi level in zinc (as given by the X-Ray Data Booklet), with HSE06 made to match r²SCAN on ZnMe2 gas instead; F 1s at 694.31 eV in HF gas (as given by Beach, 1985). ", "known_errors": "Our lab check was on OH, water and small molecules on oxides, half of them on TiO₂. r²SCAN missed 14 measured shifts between two lines of one element in one sample by 0.30 eV on average, or 11% of their mean size (HSE06 by 0.31 eV and PBEsol by 0.29 eV), and by 1.1 at most, and had the right sign in 14 of the 14 of 0.2 eV or more. It missed 4 distances between lines of unlike elements by 0.34 eV on average, or 0.16% (HSE06 by 0.26 eV and PBEsol by 0.53 eV), and by 0.5 at most. That met our own marks. It had no case like this one, with such a species on this sort of substrate, so these values' errors may be larger. A transition metal's own line in a compound is less sure: r²SCAN missed 6 measured shifts of Ti, Cr, Fe and Co between gases by 0.45 eV on average, or 18% (HSE06 by 0.30 eV). The scale of Hf and Zn is set in a metallic crystal, and carries over to other materials less well. On such scales r²SCAN's binding energies of gases were off from measurements by -0.1 to +0.1 eV for Sn, -1.2 to -0.3 eV for Ti, -1.1 to -0.3 eV for Cr, +0.3 to +0.4 eV for Fe and +0.2 to +0.9 eV for Co (at most 0.3%), and no other element was tested. A distance between such a line and another element's has that error too, and shifts between like compounds should be surer. On the molecules by which we chose the PAW files, r²SCAN's shifts differed on average from those of all-electron PySCF, whose whole core relaxes, by 0.04 eV for Hf (2%; 3 molecules; 0.25 eV in the final-state part alone), 0.09 eV for Cl (3%; 7 molecules; 0.03 eV in the final-state part alone), 0.03 eV for O (2%; 8 molecules; 0.05 eV in the final-state part alone), 0.14 eV for Zn (6%; 3 molecules; 0.29 eV in the final-state part alone) and 0.03 eV for F (3%; 8 molecules; 0.01 eV in the final-state part alone). In tests on a few insulators and semiconductors, a line moved by 0.03 eV on average and 0.16 at most with the holes twice as far apart, at the same coverage (21 holes, in PBEsol); by 0.03 eV on average and 0.10 at most with a thicker slab (9 holes, in PBEsol); by 0.01 eV on average and 0.08 at most with a finer k-mesh (15 holes, in PBEsol); by 0.03 eV on average and 0.13 at most with a cutoff of 600 eV and exact projectors (9 holes, in r²SCAN). Between our thin slabs of one compound, the distance of the substrate's own lines from each other varies by up to about 0.4 eV (0.7 in SrTiO₃). No shift of a surface species from a free molecule was checked against measurements, and such a one also has the error of the face's vacuum level. The lines are for this coverage, and include the field of the species in the other cells. In three PBEsol tests outside metals, a quarter of the coverage moved a line by 0.14 to 0.37 eV, or 14 to 27% of the species' change to the vacuum level. A line also depends on its structure: bonds 0.02 Å shorter moved one molecule's Hf 4f by 0.22 eV.", "not_calculated": "The lines of 5 further sorts of atom in or beside the species.", "substrate": {"about": "Its own lines are of a hole on one atom near the clean slab's middle, which is only 6 Å under its outermost atoms, moved by their initial-state shifts to the mean of that element's atoms there.", "binding_energy_eV": {"Zn 2p3/2": {"r²SCAN": 1027.9, "HSE06": 1028.14, "PBEsol": 1027.7}, "O 1s": {"r²SCAN": 537.17, "HSE06": 537.24, "PBEsol": 537.19}}, "standard_deviation_of_those_atoms'_levels_in_r²SCAN_eV": {"Zn": 0.08, "O": 0.09}, "electronic_permittivity_in_the_slab's_middle_in_r²SCAN": 4.2, "change_of_the_vacuum_level_from_the_clean_face's_in_r²SCAN_eV": -0.11}, "lines": [{"line": "Hf 4f7/2", "atom": "Hf1", "which_is": "Hf in HfCl4, bonded to 4 Cl, and to O and F of the surface", "atoms_like_it_with_itself": 1, "bond_lengths_ang": {"Cl": [2.33, 2.41, 2.42, 2.67], "surface O": [2.08], "surface F": [2.09]}, "height_over_the_clean_face's_outermost_heavy_atom_ang": 0.4, "binding_energy_eV": {"r²SCAN": 24.06, "HSE06": 24.22, "PBEsol": 23.48}, "shifts": [{"from": "free HfCl4's Hf bonded to 4 Cl", "eV": {"r²SCAN": -0.21, "HSE06": -0.05, "PBEsol": -0.41}, "initial-state_part_in_r²SCAN_eV": 0.98, "final-state_part_in_r²SCAN_eV": -1.19}], "in_r²SCAN": {"bader_charge_without_and_with_the_hole_e": [2.51, 2.54], "species'_gain_of_bader_electrons_with_the_hole": 0.37, "correction_for_the_hole's_images_already_included_eV": 2.82}}, {"line": "Cl 2p3/2", "atom": "Cl2", "which_is": "Cl in HfCl4, bonded to Hf, and to Zn of the surface", "atoms_like_it_with_itself": 1, "bond_lengths_ang": {"Hf": [2.42], "surface Zn": [2.47]}, "height_over_the_clean_face's_outermost_heavy_atom_ang": 0.2, "binding_energy_eV": {"r²SCAN": 205.84, "HSE06": 205.96, "PBEsol": 205.69}, "shifts": [{"from": "free HfCl4's Cl bonded to Hf", "eV": {"r²SCAN": -0.29, "HSE06": -0.18, "PBEsol": -0.45}, "initial-state_part_in_r²SCAN_eV": 0.97, "final-state_part_in_r²SCAN_eV": -1.26}], "in_r²SCAN": {"bader_charge_without_and_with_the_hole_e": [-0.6, 0.06], "species'_gain_of_bader_electrons_with_the_hole": 0.21, "correction_for_the_hole's_images_already_included_eV": 2.78}}, {"line": "Cl 2p3/2", "atom": "Cl3", "which_is": "Cl in HfCl4, bonded to Hf, and to 2 Zn of the surface", "atoms_like_it_with_itself": 1, "bond_lengths_ang": {"Hf": [2.67], "surface Zn": [2.41, 2.51]}, "height_over_the_clean_face's_outermost_heavy_atom_ang": 0.4, "binding_energy_eV": {"r²SCAN": 206.04, "HSE06": 206.18, "PBEsol": 205.9}, "shifts": [{"from": "free HfCl4's Cl bonded to Hf", "eV": {"r²SCAN": -0.09, "HSE06": 0.03, "PBEsol": -0.23}, "initial-state_part_in_r²SCAN_eV": 1.27, "final-state_part_in_r²SCAN_eV": -1.36}], "in_r²SCAN": {"bader_charge_without_and_with_the_hole_e": [-0.62, 0.04], "species'_gain_of_bader_electrons_with_the_hole": 0.26, "correction_for_the_hole's_images_already_included_eV": 2.76}}, {"line": "Cl 2p3/2", "atom": "Cl4", "which_is": "Cl in HfCl4, bonded to Hf", "atoms_like_it_with_itself": 1, "bond_lengths_ang": {"Hf": [2.33]}, "height_over_the_clean_face's_outermost_heavy_atom_ang": 2.6, "binding_energy_eV": {"r²SCAN": 204.97, "HSE06": 205.1, "PBEsol": 204.89}, "shifts": [{"from": "free HfCl4's Cl bonded to Hf", "eV": {"r²SCAN": -1.16, "HSE06": -1.05, "PBEsol": -1.25}, "initial-state_part_in_r²SCAN_eV": -0.05, "final-state_part_in_r²SCAN_eV": -1.11}], "in_r²SCAN": {"bader_charge_without_and_with_the_hole_e": [-0.59, 0.11], "species'_gain_of_bader_electrons_with_the_hole": 0.25, "correction_for_the_hole's_images_already_included_eV": 3.03}}, {"line": "Cl 2p3/2", "atom": "Cl5", "which_is": "Cl in HfCl4, bonded to Hf", "atoms_like_it_with_itself": 1, "bond_lengths_ang": {"Hf": [2.41]}, "height_over_the_clean_face's_outermost_heavy_atom_ang": 0.6, "binding_energy_eV": {"r²SCAN": 205.63, "HSE06": 205.77, "PBEsol": 205.49}, "shifts": [{"from": "free HfCl4's Cl bonded to Hf", "eV": {"r²SCAN": -0.5, "HSE06": -0.38, "PBEsol": -0.65}, "initial-state_part_in_r²SCAN_eV": 0.72, "final-state_part_in_r²SCAN_eV": -1.22}], "in_r²SCAN": {"bader_charge_without_and_with_the_hole_e": [-0.63, 0.06], "species'_gain_of_bader_electrons_with_the_hole": 0.22, "correction_for_the_hole's_images_already_included_eV": 2.82}}, {"line": "O 1s", "atom": "O6", "which_is": "surface O bonded to 2 Zn, and to Hf of the species", "atoms_like_it_with_itself": 1, "bond_lengths_ang": {"Zn": [1.89, 1.95], "species Hf": [2.08]}, "height_over_the_clean_face's_outermost_heavy_atom_ang": -1.7, "binding_energy_eV": {"r²SCAN": 537.43, "HSE06": 537.53, "PBEsol": 537.4}, "shifts": [{"from": "the substrate's own line", "eV": {"r²SCAN": 0.26, "HSE06": 0.28, "PBEsol": 0.21}, "initial-state_part_in_r²SCAN_eV": 0.08, "final-state_part_in_r²SCAN_eV": 0.18}], "in_r²SCAN": {"bader_charge_without_and_with_the_hole_e": [-1.27, -0.8], "correction_for_the_hole's_images_already_included_eV": 2.64}}, {"line": "Zn 2p3/2", "atom": "Zn7", "which_is": "surface Zn bonded to 2 F and O, and to Cl of the species", "atoms_like_it_with_itself": 1, "bond_lengths_ang": {"F": [1.87, 2.06], "O": [1.92], "species Cl": [2.51]}, "height_over_the_clean_face's_outermost_heavy_atom_ang": -1.4, "binding_energy_eV": {"r²SCAN": 1029.13, "HSE06": 1029.4, "PBEsol": 1028.8}, "shifts": [{"from": "the substrate's own line", "eV": {"r²SCAN": 1.23, "HSE06": 1.27, "PBEsol": 1.1}, "initial-state_part_in_r²SCAN_eV": 0.65, "final-state_part_in_r²SCAN_eV": 0.58}], "in_r²SCAN": {"bader_charge_without_and_with_the_hole_e": [1.39, 1.97], "correction_for_the_hole's_images_already_included_eV": 2.61}}, {"line": "F 1s", "atom": "F8", "which_is": "surface F bonded to Zn, and to Hf of the species", "atoms_like_it_with_itself": 1, "bond_lengths_ang": {"Zn": [2.14], "species Hf": [2.09]}, "height_over_the_clean_face's_outermost_heavy_atom_ang": -0.3, "binding_energy_eV": {"r²SCAN": 692.1, "HSE06": 692.14, "PBEsol": 691.87}, "in_r²SCAN": {"bader_charge_without_and_with_the_hole_e": [-0.76, -0.04], "correction_for_the_hole's_images_already_included_eV": 2.72}}, {"line": "Zn 2p3/2", "atom": "Zn9", "which_is": "surface Zn bonded to 3 F and O, and to Cl of the species", "atoms_like_it_with_itself": 1, "bond_lengths_ang": {"F": [1.94, 2.02, 2.04], "O": [2.09], "species Cl": [2.47]}, "height_over_the_clean_face's_outermost_heavy_atom_ang": -1.4, "binding_energy_eV": {"r²SCAN": 1028.38, "HSE06": 1028.6, "PBEsol": 1028.08}, "shifts": [{"from": "the substrate's own line", "eV": {"r²SCAN": 0.48, "HSE06": 0.47, "PBEsol": 0.38}, "initial-state_part_in_r²SCAN_eV": -0.3, "final-state_part_in_r²SCAN_eV": 0.78}], "in_r²SCAN": {"bader_charge_without_and_with_the_hole_e": [1.44, 2.04], "correction_for_the_hole's_images_already_included_eV": 2.62}}], "agreement_of_the_functionals": {"shifts_whose_sign_they_agree_on": 6, "shifts_whose_sign_they_disagree_on": 0, "other_shifts_within_0.1_eV_of_zero_in_one_or_more": 2, "their_mean_span": "0.21 eV, or 41% of the shifts' mean size"}, "clean_face's_top_atoms'_binding_energies_in_r²SCAN_eV": ["F bonded to 2 Zn, 0.0 Å deep: 690.70", "Zn bonded to 2 O and 2 F, 1.2 Å deep: 1028.17", "O bonded to 3 Zn, 1.8 Å deep: 536.53", "F bonded to 3 Zn, 1.9 Å deep: 691.98", "Zn bonded to 3 F and O, 1.4 Å deep: 1028.73", "Zn bonded to 3 O and F, 2.6 Å deep: 1027.94", "O bonded to 4 Zn, 2.6 Å deep: 536.99", "F bonded to 2 Zn, 0.6 Å deep: 691.15"], "structure": {"about": "In Å, with z along the outward normal. The atoms with lines are numbered, and the rest of the species and the slab's nearest atoms follow.", "cell_ang": [[12.903, 0.0, 0.0], [0.0, 10.392, 0.0], [0.0, 0.0, 26.0]], "atoms": ["Hf1 0.00 0.00 0.00", "Cl2 -2.07 1.25 -0.14", "Cl3 1.99 -1.78 0.00", "Cl4 -0.21 -0.58 2.25", "Cl5 1.43 1.92 0.24", "O6 0.50 -0.02 -2.02", "Zn7 3.74 -1.82 -1.79", "F8 -1.05 -1.66 -0.69", "Zn9 -2.68 3.02 -1.75", "F 5.32 -2.13 -0.83", "Zn -0.95 0.34 -3.18", "O 2.37 -2.36 -3.01", "F -4.01 3.57 -0.45", "Zn 1.93 1.00 -2.87", "F -2.68 4.54 -3.09", "F -0.90 3.91 -1.30", "F 3.70 0.19 -2.24", "O -4.36 2.59 -2.91", "Zn -2.95 -2.00 -1.61", "F -1.29 2.30 -3.30", "Zn 0.67 -2.42 -1.91", "F 5.27 -2.53 -3.32", "F -0.86 -2.32 -3.26", "Zn 1.01 4.02 -1.39", "F -2.43 -3.86 -1.71", "F 2.68 4.39 -0.51", "F -2.73 -0.24 -2.58", "Zn -5.59 3.50 -1.57", "O 2.09 0.30 -4.74", "Zn 2.25 -4.31 -3.16", "Zn -4.51 0.70 -3.04", "O 2.14 2.93 -2.80", "F -4.34 -1.74 -0.34"]}, "run_times": ["the ground state of a slab in VASP, in PBEsol and then r²SCAN and then HSE06, with its answer to a field (149 atoms): 6,628 s on 16 vCPUs (AMD EPYC).", "a core hole of a slab in VASP, in PBEsol and then r²SCAN and then HSE06, 9 runs (149 atoms): 3,573 to 7,160 s each on 16 vCPUs (AMD EPYC)."]}